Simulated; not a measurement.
{"material": "rutile TiO₂ with 1 La for Ti and 1 Sb for Ti in 16 formula units, in the lowest arrangement found, stress-free", "wanted": "its energy against competing phases", "series": ["rutile TiO₂ with 1 M for Ti and 1 Sb for Ti in 16 formula units, in the lowest arrangement found, stress-free: M changes", "rutile TiO₂ with 1 La for Ti in 16 formula units, made neutral, in the lowest arrangement found, stress-free: what makes it neutral changes", "rutile TiO₂ with 1 La for Ti and 1 M for Ti in 16 formula units, in the lowest arrangement found, stress-free: M changes", "rutile TiO₂ with n times 1 La for Ti and 1 Sb for Ti, in the lowest arrangement found, stress-free: the share changes"], "method": "Plane-wave PAW DFT in VASP 6.6.1 (a patched build, r10), at 0 K and without spin, in a neutral periodic cell, Ti₁₄LaSbO₃₂. It has a cutoff of 600 eV, mostly the GW potentials, a correction for Pulay stress, and 8 k-points, moved a quarter of a step off Γ. The learned potential PET-MAD relaxed all 6 distinct arrangements of the added and missing atoms. It then searched for distortions from 190 shaken starts, and PBEsol relaxed its lowest 6 minima and went on from the lowest. The arrangements had two searches, of which the second and longer favoured symmetric ones, and replaced the first only if PBEsol put it 3 meV per formula unit lower. As the cell repeats, its added Sb and La atoms form endless rows of sites under 4.7 Å apart. Each functional relaxed the atoms and the lattice itself, and went on downhill wherever a vibration at Γ was unstable, alone or with a strain, whose stiffness was taken from the learned potential. So only distortions with this cell's period were tried. Each other phase has its own search and relaxations, in a cell and on a k-mesh of its own. The α-PbO₂-type cell had no test of its vibrations in DFT. HSE06's energies are for the r²SCAN+rVV10 structures, as PBEsol's on a fine k-mesh plus the hybrid's change from it on a coarse one.", "definitions": "A formula unit is that of the undoped host, TiO₂, with its share of any added or missing atoms. Energies have no zero-point or thermal part, and no surfaces. A cell's framework is the bonds of the cations on Ti's sites, up to 1.3 times each one's mean length. The cell counts as its phase while it keeps most of the ideal framework's bonds, gains few others, and keeps roughly its shape, so it may be tilted, distorted, or rebuilt around a dopant. Coordinations are Hoppe's effective ones.", "known_errors": ["Against measurements, where the first method is judged by marks that were set beforehand.", "The enthalpy from undoped rutile to anatase, brookite and α-PbO₂-type TiO₂, in r²SCAN+rVV10, PBEsol, the LDA and HSE06: 3 changes are off by 169%, 287%, 240% and 305% of their mean size (mark 50%); the sign is right in 0, 0, 0 and 0 of 3 (mark 100%). That misses.", "Every method here puts undoped anatase, brookite and α-PbO₂-type TiO₂ below rutile, though all three are measured to lie above it.", "In four cases, finer k-meshes moved these energies by up to 1.5 meV per formula unit (6% of that difference), and HSE06's by up to 4 meV (1% of that one).", "A doped cell is one arrangement, and not an average over them. So the arrangement, and the cell's shape, can decide the sign of a change, and of a trend with the share.", "The learned potential slightly favours polar forms. Of the first 135 cells that were searched again from another seed, two ended lower, by 1 and 4 meV per formula unit. "], "the anatase phase's energy over the rutile one's, in meV per formula unit": {"r²SCAN+rVV10": 23.4, "PBEsol": -39.8, "LDA": -7.2, "HSE06": -72.5, "methods_agree_on_the_sign": "no"}, "the α-PbO₂-type phase's energy over the rutile one's, in meV per formula unit": {"r²SCAN+rVV10": -62.3, "PBEsol": -53.6, "LDA": -62.9, "HSE06": -43.8, "methods_agree_on_the_sign": "yes"}, "changes": {"from": "rutile TiO₂, stress-free", "the anatase phase's energy over the rutile one's, in meV per formula unit": {"r²SCAN+rVV10": 27.7, "PBEsol": 23.0, "LDA": 27.4, "HSE06": 18.8, "methods_agree_on_the_sign": "yes"}, "the α-PbO₂-type phase's energy over the rutile one's, in meV per formula unit": {"r²SCAN+rVV10": -35.7, "PBEsol": -31.2, "LDA": -34.4, "HSE06": -37.6, "methods_agree_on_the_sign": "yes"}}, "each_phase_in_r²SCAN+rVV10": {"rutile": {"space_group": "P1", "a_b_c_A": [4.632, 4.63, 3.029], "volume_per_formula_unit_A3": 32.48, "mean_bond_A_and_coordination": {"Ti": [1.95, 5.7], "Sb": [1.995, 6.0], "La": [2.313, 6.1]}, "framework's_bonds": {"ideal": 96, "lost": 0, "new": 2}, "largest_shift_from_an_ideal_site_A": 0.51, "HSE06_gap_eV": 3.48}, "anatase": {"space_group": "P1", "a_b_c_A": [3.81, 3.785, 9.966], "volume_per_formula_unit_A3": 35.92, "mean_bond_A_and_coordination": {"Ti": [1.94, 5.7], "Sb": [1.989, 6.0], "La": [2.308, 5.8]}, "framework's_bonds": {"ideal": 96, "lost": 1, "new": 0}, "largest_shift_from_an_ideal_site_A": 0.8, "HSE06_gap_eV": 3.64}, "α-PbO₂-type": {"space_group": "P1", "a_b_c_A": [4.617, 5.549, 4.968], "volume_per_formula_unit_A3": 31.81, "mean_bond_A_and_coordination": {"Ti": [1.938, 5.3], "Sb": [2.002, 6.0], "La": [2.326, 6.1]}, "framework's_bonds": {"ideal": 96, "lost": 0, "new": 2}, "largest_shift_from_an_ideal_site_A": 0.46, "HSE06_gap_eV": 4.01}}, "notes_on_the_results": {"doubts": ["The rutile cell is partly rebuilt, since its framework has 2 bonds that the ideal phase lacks.", "The α-PbO₂-type cell is partly rebuilt, since its framework has 2 bonds that the ideal phase lacks."]}, "run_times": ["a search with the learned potential PET-MAD, 3 runs (48 atoms): 192 to 380 s each on 16 vCPUs (AMD EPYC).", "a search with the learned potential PET-MAD, 3 runs (48 atoms): 255 to 643 s each on 32 vCPUs (AMD EPYC, Intel Xeon).", "PBEsol relaxation in VASP, 23 runs (48 atoms): 121 to 1,388 s each on 32 vCPUs (AMD EPYC, Intel Xeon).", "PBEsol forces on displaced atoms in VASP, 35 runs (48 atoms): 1,750 to 4,487 s each on 32 vCPUs (AMD EPYC, Intel Xeon).", "r²SCAN+rVV10 relaxation in VASP, 5 runs (48 atoms): 380 to 1,873 s each on 32 vCPUs (AMD EPYC, Intel Xeon).", "PBEsol permittivity and Born charges by perturbation theory in VASP, 3 runs (48 atoms): 4,627 to 6,056 s each on 32 vCPUs (AMD EPYC, Intel Xeon).", "r²SCAN+rVV10 forces on displaced atoms in VASP, 17 runs (48 atoms): 1,054 to 3,115 s each on 32 vCPUs (AMD EPYC, Intel Xeon).", "r²SCAN+rVV10 relaxation under constant forces in VASP, 9 runs (48 atoms): 1,526 to 3,416 s each on 32 vCPUs (AMD EPYC, Intel Xeon).", "r²SCAN+rVV10 levels on a fine mesh in VASP (48 atoms): 1,158 s on 32 vCPUs (AMD EPYC).", "PBEsol relaxation under constant forces in VASP, 7 runs (48 atoms): 449 to 1,353 s each on 32 vCPUs (AMD EPYC, Intel Xeon).", "PBEsol levels on a fine mesh in VASP, 4 runs (48 atoms): 765 to 1,172 s each on 32 vCPUs (AMD EPYC, Intel Xeon).", "LDA relaxation in VASP, 4 runs (48 atoms): 277 to 1,296 s each on 32 vCPUs (AMD EPYC, Intel Xeon).", "LDA forces on displaced atoms in VASP, 11 runs (48 atoms): 239 to 2,224 s each on 32 vCPUs (AMD EPYC, Intel Xeon).", "LDA permittivity and Born charges by perturbation theory in VASP (48 atoms): 5,161 s on 32 vCPUs (Intel Xeon).", "LDA relaxation under constant forces in VASP, 5 runs (48 atoms): 737 to 1,342 s each on 32 vCPUs (AMD EPYC, Intel Xeon).", "LDA levels on a fine mesh in VASP (48 atoms): 882 s on 32 vCPUs (AMD EPYC).", "HSE06 single point in VASP, 3 runs (48 atoms): 1,470 to 2,213 s each on 32 vCPUs (AMD EPYC, Intel Xeon).", "dielectric-dependent hybrid single point in VASP (48 atoms): 1,598 s on 32 vCPUs (AMD EPYC)."]}